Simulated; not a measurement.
{"formula": "Cs2RbMnCl6", "space_group": "I4/mmm", "property": "relaxed structure and formation energy", "method": {"name": "r²SCAN+U+rVV10 (U = 1.7 eV on Mn)", "program": "dft", "known_error": "On oxides and halides with a U in our tests, it missed measured formation enthalpies by 0.03 eV per atom and volumes by 2% on average. Its competing phases and elements may have used any of our builds. Put on one zero, their energies agreed within 0.13 meV per atom in nine of ten, but about one magnetic run in fifty ended in another state."}, "notes": ["A learned potential took the relaxation's first steps, and DFT finished it. No distortion of lower symmetry was looked for, except any that an order of spins or orbitals brings, so the crystal may be unstable against one.", "The hull is built from a list of measured and predicted phases of these elements, in the same method. Most of those were relaxed by a learned potential and then loosely by DFT, which in a few left the potential's cell as it was.", "The energies of the metals with a U, and of O₂, F₂ and Cl₂, each have a shift that is fitted to measured formation enthalpies.", "A label such as Cl1 counts that element's sites, in the structure's order.", "The formation energy is relative to bcc Cs, bcc Rb, Mn's fitted energy and Cl₂'s fitted energy.", "Our list of phases has no other structure of this formula, so none was compared.", "In our tests on five chlorides and bromides, the gap in r²SCAN with a U was up to 1.5 eV too narrow.", "r²SCAN+U+rVV10 can choose the wrong magnetic order, or give one to a crystal that really has none."], "caution": "Some of these results are doubtful; see the notes after them.", "structure": {"cell": {"a": 7.54, "c": 11.209}, "sites": [["Cs", "4d", 0, 0.5, 0.25], ["Rb", "2a", 0, 0, 0], ["Mn", "2b", 0, 0, 0.5], ["Cl", "4e", 0, 0, 0.2712], ["Cl", "8h", 0.2836, 0.2836, 0]], "relaxed_in": "r²SCAN+U+rVV10 (U = 1.7 eV on Mn)", "before_relaxation": {"source": "a calculated one from the Open Quantum Materials Database", "space_group": "I4/mmm", "cell": {"a": 7.604, "c": 11.42}, "sites": [["Cs", "4d", 0, 0.5, 0.25], ["Rb", "2a", 0, 0, 0], ["Mn", "2b", 0, 0, 0.5], ["Cl", "4e", 0, 0, 0.2711], ["Cl", "8h", 0.2867, 0.2867, 0]]}}, "values": {"formation_energy_eV_per_atom": -1.904, "energy_above_hull_meV_per_atom": 33, "band_gap_eV": 0.51, "gap_is_direct": false, "least_direct_gap_eV": 0.57, "density_g_per_cm3": 3.23, "volume_Å3_per_atom": 31.86, "magnetic_order": "ferromagnetic", "kind_of_order_is_decided_in_this_method": false, "net_moment_μB_per_formula_unit": 4.0, "dimensions_of_bonding": 3, "is_polar": false, "nearest_neighbours_Å": {"Mn–Cl": 2.31, "Rb–Cl": 3.02, "Cs–Cl": 3.78}, "neighbours": {"Cs": "12 Cl (4 at 3.78 and 8 at 3.88 Å) [CsCl₁₂ cuboctahedron]", "Rb": "6 Cl (4 at 3.02 and 2 at 3.04 Å) [RbCl₆ octahedron]", "Mn": "6 Cl (4 at 2.31 and 2 at 2.56 Å) [MnCl₆ octahedron, uneven bonds]", "Cl1": "1 Mn at 2.56 Å, 1 Rb at 3.04 Å and 4 Cs at 3.78 Å", "Cl2": "1 Mn at 2.31 Å, 1 Rb at 3.02 Å and 4 Cs at 3.88 Å"}, "lowest_mixture_of_other_formulas": [{"formula": "Cs2MnCl6", "space_group": "Fm-3m", "share_of_atoms": 0.45, "formation_energy_eV_per_atom": -1.705, "structure_is_from": "the Materials Project"}, {"formula": "Cs2MnCl4", "space_group": "I4/mmm", "share_of_atoms": 0.35, "formation_energy_eV_per_atom": -2.071, "structure_is_from": "the Materials Project"}, {"formula": "RbCl", "space_group": "Pm-3m", "share_of_atoms": 0.2, "formation_energy_eV_per_atom": -2.226, "structure_is_from": "the Materials Project"}], "energy_above_that_mixture_meV_per_atom": 33}, "notes_on_the_results": {"notes": ["The RbCl in the mixture lies 5 meV per atom below its usual form, which is in space group Fm-3m (COD 9009736).", "The magnetic order is undecided, since the lowest states are too close to rank with confidence. The spins lie 7.5 Å or more apart and hardly couple, so they would be paramagnetic at all but the lowest temperatures.", "The gap depends on the order: in r²SCAN+U+rVV10 and on the same k-points, another state, with opposed spins and no net moment, has a gap that is 0.08 eV wider.", "Occupations of the d shells' natural orbitals, out of 1 for each spin, with U = 1.7 eV on Mn: Mn, majority 1.00 × 3, 0.99, 0.58 and minority 0.25, 0.16, 0.07, 0.05 × 2.", "The electrons with a U may settle in several states, and this is the lowest that a search found in this cell.", "The band gap is indirect, from the zone-boundary point k = (0.5, 0, 0.5) to the zone-boundary point k = (0.5, 0.5, 0.5). Both edges of the gap belong to the majority spin. The least direct gap within one spin lies at the zone-boundary point k = (0.5, 0.5, 0.5). Here k is in the reciprocal axes of the conventional cell."]}, "run_times": {"relaxation_and_ground_state": ["The learned potential PET-OMat, first guess at the structure, which DFT may not use (10 atoms): 7 s on 4 vCPUs (AMD EPYC).", "r²SCAN+U+rVV10 single point, 8 runs (10 atoms, spin-polarised): from 16 s (3×3×3 k-mesh) to 32 s (5×5×5 k-mesh) on 4 vCPUs (Intel Xeon), summing to 3.0 min.", "r²SCAN+U+rVV10 single point, 4 runs (20 atoms, spin-polarised): from 5 s (32 k-points, light settings) to 31 s (64 k-points) on 16 vCPUs, summing to 48 s.", "r²SCAN+U+rVV10 search for the lowest filling of the orbitals, 2 runs (10 atoms, 2×2×2 k-mesh, spin-polarised, light settings): 23 to 30 s each on 4 vCPUs (Intel Xeon).", "r²SCAN+U+rVV10 relaxation (10 atoms, 75 k-points, spin-polarised, 6 steps): 8 s on 16 vCPUs (AMD EPYC).", "r²SCAN+U+rVV10 single point with band energies, 2 runs (10 atoms, 128 k-points, spin-polarised): 10 s (bands at 59 k-points) and 22 s (bands at 39 k-points) on 16 vCPUs.", "Together these used 39 vCPU-minutes."]}}